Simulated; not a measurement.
{"formula": "Fe3Al2Si3", "space_group": "P-1", "property": "point defect", "of": {"defect": "Al vacancy", "site": ["Al", "2i", 0.4135, 0.6749, 0.0511]}, "method": {"name": "r²SCAN supercell at one k-point, searched from several starting structures in PBEsol, corrected for its size, and set against HSE06's band edges", "program": "VASP 6.6.1, with our DFT code for the band edges and the permittivity, and pydefect 0.10.1 for the correction", "known_error": "This sort of defect wasn't checked systematically, but donors' levels deeper than 0.1 eV were 0.4 eV from measured ones on average, and anion vacancies' 0.6 eV; formation energies were 0.5 eV off for Schottky and Frenkel pairs, nearly all in halides, and a like calculation of neutral oxygen vacancies was 0.8 eV off."}, "notes": ["HSE06 may make the gap of a non-magnetic compound of Fe far too wide, as it does pyrite's by over 1 eV, so levels may lie nearer one edge or both than is given. The edges' error also passes into the formation energies of charged states, and of those with a shallow or localised carrier.", "The remaining notes are on the crystal's structure and ground state.", "In an intermetallic compound, boride, carbide or silicide of a transition metal, the gap in r²SCAN can be too wide as well as too narrow."], "caution": "Some of these results are doubtful; see the notes after them.", "values": {"host_band_gap_eV": 1.0, "stable_charges": [0, -1, -2, -3], "transition_levels": [{"charges": "0/-1", "above_valence_band_eV": 0.01, "below_conduction_band_eV": 0.99, "kind": "shallow acceptor"}, {"charges": "-1/-2", "above_valence_band_eV": 0.02, "below_conduction_band_eV": 0.98, "kind": "shallow acceptor"}, {"charges": "-2/-3", "above_valence_band_eV": 0.04, "below_conduction_band_eV": 0.96, "kind": "shallow acceptor"}], "formation_energy_with_fermi_level_at_valence_band_top_eV": {"0": 3.03, "-1": 3.03, "-2": 3.05, "-3": 3.09}, "formation_energy_with_fermi_level_in_mid_gap_eV": 1.59, "growth_for_these_energies": {"favours_the_defect": "most", "chemical_potentials_from_elements_at_0_K_eV": {"Al": -0.26}, "in_equilibrium_with": ["solid FeSi₂ from the Materials Project", "solid Fe₆AlSi₅ (structure by analogy)"]}, "opposite_growth": {"chemical_potentials_from_elements_at_0_K_eV": {"Al": -0.14}, "in_equilibrium_with": ["solid FeSi₂ from the Materials Project", "solid Fe₃Al₉Si (structure by analogy)"], "adds_to_formation_energy_eV": 0.12}}, "structure": {"cell": {"a": 4.561, "b": 6.27, "c": 7.392, "alpha": 101.84, "beta": 106.79, "gamma": 100.59}, "sites": [["Fe", "2i", 0.0392, 0.2913, 0.4143], ["Fe", "2i", 0.1345, 0.3181, 0.0569], ["Fe", "2i", 0.3645, 0.028, 0.2328], ["Al", "2i", 0.0505, 0.6443, 0.272], ["Al", "2i", 0.4135, 0.6749, 0.0511], ["Si", "2i", 0.1802, 0.9771, 0.8876], ["Si", "2i", 0.2752, 0.0411, 0.5322], ["Si", "2i", 0.4582, 0.587, 0.6521]], "relaxed_in": "r²SCAN", "starting_structure": "a measured one from the Crystallography Open Database"}, "ground_state": {"method": "r²SCAN", "program": "our DFT code", "energy_above_hull_meV_per_atom": 0, "magnetic_order": "none"}, "notes_on_the_results": {"notes": ["Charges from +1 to −3 were calculated, in a supercell of 80 atoms whose images lie 9.9 Å apart. There, at one mean-value k-point, away from Γ, VASP relaxed 16 defect structures with PBEsol, and then, with r²SCAN, the best at each charge that the defect held. A relaxation stops, often at its first step in the second functional, once it is predicted to gain under 4 meV more in the first or 8 meV in the second, and that gain is counted. One that runs out of steps may have up to 50 meV left. The size correction (after Kumagai and Oba) uses a static permittivity of 37 to 49 by axis, from our DFT code's perturbation theory with r²SCAN. That functional gives this crystal a direct gap of only 0.43 eV, so the permittivity is a rough one, from a coarse k-mesh that avoids the points of high symmetry. Of two sites it is on the one that is lowest at a charge of −3, by 0.30 eV in PBEsol. Its other charges were started only there, and on another site its levels may differ.", "Aligned by the mean electrostatic potential, HSE06's valence-band top lies 0.25 eV below r²SCAN's, and its conduction-band bottom 0.35 eV above r²SCAN's, whose gap is 0.40 eV with the supercell's settings. Unless it is said below, a deep level stays put while those edges move, so its depth changes by that edge's shift.", "The level (0/−1) is shallow: no deeper state of its hole was found by a search that began in PBEsol, and a hydrogen-like model with a calculated band mass of 0.6 free-electron masses binds it by under 0.01 eV. The level (−1/−2) is shallow: no deeper state of its hole was found by a search that began in PBEsol, and a hydrogen-like model with a calculated band mass of 0.6 free-electron masses binds it by roughly 0.018 eV. The level (−2/−3) is shallow: no deeper state of its hole was found by a search that began in PBEsol, and a hydrogen-like model with a calculated band mass of 0.6 free-electron masses binds it by roughly 0.04 eV.", "At a charge of −3, its 4 nearest Fe (at first 2.38 to 2.43 Å away) move about 0.05 Å outwards, its 2 nearest Si (at first 2.45 to 2.67 Å away) move about 0.2 Å inwards, and its 3 nearest Al (at first 2.51 to 2.78 Å away) move about 0.2 Å inwards.", "At the higher charges, the vacancy's holes can bond the anions around it in many ways. So further starting structures brought those anions together, or moved one towards the empty site. The most promising new structures, if any, were also relaxed in r²SCAN, and count where it finds them clearly lower. A still lower one isn't ruled out. This method can miss carriers that trap themselves on low-spin Co in its oxides, so it may miss one on Fe here, and a shallow level may in truth be deep."]}, "run_times": {"this_property": ["Our DFT code, r²SCAN single point (16 atoms, 60 k-points): 6 s on 4 vCPUs (AMD EPYC).", "Our DFT code, HSE06 single point with band energies (16 atoms, 96 k-points, bands at 4 k-points): 4.7 min on 16 vCPUs (Intel Xeon).", "Our DFT code, r²SCAN single point with band energies (16 atoms, 112 k-points, bands at 4 k-points): 5 s on 16 vCPUs (AMD EPYC).", "Our DFT code, r²SCAN DFPT permittivity and Born charges with their ground state (16 atoms, 45 k-points): 81 s on 16 vCPUs (AMD EPYC).", "Our DFT code, r²SCAN DFPT Γ-point phonons with their ground state (16 atoms, 45 k-points): 42 s on 16 vCPUs (Intel Xeon).", "pydefect, finite-size charge corrections, 17 runs: 2 to 3 s each on 4 vCPUs, summing to 35 s.", "Its runs, timed or not, include those on the perfect crystal, and any on an element, but not those behind its hull of competing phases."]}}